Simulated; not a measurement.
{"formula": "Y5AuIn4", "space_group": "P4/mmm", "property": "magnetic ground state among collinear orders", "method": {"name": "r²SCAN", "program": "dft", "known_error": "On metals with no moment on V to Ni or in an f shell in our tests, it told rightly whether a magnet has a net moment or is an antiferromagnet in 4 of 7, gave moments to 7 of 18 that have no magnetic order, and made weak magnets' moments several times too large. Its competing phases and elements may have used any of our builds. Put on one zero, their energies agreed within 0.13 meV per atom in nine of ten, but about one magnetic run in fifty ended in another state."}, "notes": ["The moments are spins alone, and a site's is that within a sphere whose radius is about 0.4 of its atom's shortest bond.", "A label such as Y1 counts that element's sites, in the structure's order.", "The values with spin–orbit coupling rest on a further run, with no atom moved and the spins started along c. All the others leave it out.", "The polarisation is averaged over about 0.1 eV."], "caution": "Some of these results are doubtful; see the notes after them.", "values": {"magnetic_order": "ferrimagnetic", "kind_of_order_is_decided_in_this_method": false, "net_moment_μB_per_formula_unit": 0.09, "magnetisation_T": 0.004, "site_moments_μB": {"Y1": 0.19, "Y2": -0.14, "Y3": 0.06}, "spin_polarisation_at_fermi_level_percent": 3, "with_spin_orbit": {"sizes_of_spin_moments_μB": {"Y": {"from": 0.05, "to": 0.18}}, "net_spin_moment_μB_per_formula_unit": 0.06}, "without_it_on_the_same_k_points": {"sizes_of_spin_moments_μB": {"Y": {"from": 0.06, "to": 0.18}}, "net_spin_moment_μB_per_formula_unit": 0.07}, "list_of_orders": [{"order": "the ground state's order (spins opposed in all of the Y1–Y2 pairs at 4.28 Å and none of the Y2–Y2 pairs at 12.08 Å)", "energy_meV_per_magnetic_atom": -4.7}, {"order": "spins opposed in all of the Y1–Y2 pairs at 4.28 Å and all of the Y2–Y2 pairs at 12.08 Å", "energy_meV_per_magnetic_atom": -4.5}, {"order": "spins opposed in half of the Y1–Y2 pairs at 4.28 Å and all of the Y2–Y2 pairs at 12.08 Å", "energy_meV_per_magnetic_atom": -0.5}, {"order": "parallel spins (0.1 μB on Y)", "energy_meV_per_magnetic_atom": 0}]}, "structure": {"cell": {"a": 3.557, "c": 20.431}, "sites": [["Y", "1a", 0, 0, 0], ["Y", "2g", 0, 0, 0.2064], ["Y", "2g", 0, 0, 0.4125], ["Au", "1d", 0.5, 0.5, 0.5], ["In", "2h", 0.5, 0.5, 0.1035], ["In", "2h", 0.5, 0.5, 0.3098]], "relaxed_in": "r²SCAN", "starting_structure": "a calculated one from the Alexandria database"}, "ground_state": {"method": "r²SCAN", "program": "dft", "energy_above_hull_meV_per_atom": 27}, "notes_on_the_results": {"notes": ["By their coarse meshes of k-points, the list's energies can be several meV off.", "The magnetic order is undecided, since the lowest states are too close to rank with confidence. The values are for one of them. Spins are parallel out to 3.56 Å, and opposed in all of the Y1–Y2 pairs at 4.22 Å and in none of the Y1–Y1 pairs at 5.03 Å. DFT often gives a metal weak moments that the real one lacks, so this one's may not be real.", "No state is clearly lower than this one, of those found from 14 collinear starts. The list's distances and energies, per magnetic atom, are from rougher runs with fewer k-points, on the structure relaxed from parallel spins. The differences below zero are too small for those runs to tell, and the lowest had no final run. The list leaves out the state without moments, which lies at +4.9. One rougher run, whose opposed spins are slight within the atomic spheres, ended 0.2 meV per magnetic atom below parallel spins, and isn't counted among the other states. The atoms that count as magnetic here are 3/5 of the Y."]}}